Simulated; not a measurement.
{"formula": "Sr2RhF7", "space_group": "P2_1/c", "property": "large polarons", "method": {"name": "r²SCAN, by Fröhlich's model and Feynman's solution of it, from the band masses, the Born charges and the vibrations at Γ", "program": "dft", "known_error": "In our tests on six simple semiconductors and halides, the electrons' coupling lay within 20% of the value that follows from measurements in five (listed by Devreese, arXiv:cond-mat/0004497) and was half of it in CuCl (whose measured phonon we took from memory), and holes, edges of d or f bands and compounds of Pb, Bi or Po weren't tested."}, "notes": ["Masses are in electron masses, at the polar phonons' energy from each band edge, and α is the Fröhlich coupling. The model leaves out short-range forces, which can trap a carrier whatever its α.", "Here k is in the reciprocal vectors of the cell that is given.", "The remaining notes are on the crystal's structure and ground state.", "In our tests on compounds of Rh, Ir, Pd, Pt or Au with oxygen or a halogen, the gap in r²SCAN was typically 30 to 50% narrower than HSE06's, which may itself be too wide."], "structure": {"cell": {"a": 5.513, "b": 11.676, "c": 8.63, "beta": 90.76}, "sites": [["Sr", "4e", 0.2259, 0.0595, 0.1542], ["Sr", "4e", 0.2328, 0.7078, 0.054], ["Rh", "4e", 0.3121, 0.1327, 0.6796], ["F", "4e", 0.0128, 0.227, 0.7132], ["F", "4e", 0.1043, 0.6054, 0.5114], ["F", "4e", 0.1334, 0.5149, 0.1762], ["F", "4e", 0.2367, 0.1642, 0.4585], ["F", "4e", 0.3851, 0.5543, 0.8734], ["F", "4e", 0.4189, 0.1017, 0.8966], ["F", "4e", 0.4864, 0.7243, 0.313]], "relaxed_in": "r²SCAN", "starting_structure": "a calculated one from the Materials Project"}, "values": {"electron_frohlich_coupling": 14.1, "electron_polaron_binding_meV": null, "electron_polaron_mass_m_e": null, "hole_frohlich_coupling": null, "hole_polaron_binding_meV": null, "hole_polaron_mass_m_e": null, "mean_longitudinal_polar_phonon_meV": 35}, "ground_state": {"method": "r²SCAN", "program": "dft", "energy_above_hull_meV_per_atom": 0, "magnetic_order": "none"}, "notes_on_the_results": {"notes": ["ε∞ is 2.55 and ε₀ is 8.67, and 1/ε∞ − 1/ε₀, as a mean over directions, is 0.276. The longitudinal polar modes that screen most lie between 18 and 70 meV. One mean stands for them only roughly.", "Electrons, at the zone-boundary point k = (0.5, 0, 0): the conductivity mass is 6.5, and α uses ⟨√m⟩² = 6.1. Summed over the polar modes, α is 14.06, and with a mean phonon of 35 meV the length √(ħ/2mω) is 4.2 Å. The polaron is bound by 837 meV, and its mass is 4600. With the band's anisotropy, the coupling adds to the polaron's mass, to first order, as α = 16.15 would in a round band. By direction and band, the masses run from about 3.2 to 18 or more, so one mass stands for them only roughly. The polaron's binding and mass count as no value, since so strongly coupled a carrier may well trap itself and hop, which a large polaron's model doesn't describe.", "Holes, at a point near k = (0.33, 0, −0.23): by our interpolation, one of their bands is flat, or curves the other way, in some direction, so no mass is given, and the model isn't applied.", "Each band within 0.12 eV of an edge is calculated out to 0.4 Å⁻¹ from it, and interpolated smoothly between the calculated directions. The conductivity mass is from the carriers' mean squared speed in those bands, by Boltzmann's weights. Their kT is set to two fifths of the phonons' energy, so that a parabolic band's current would be carried at that energy.", "For the coupling and the range of masses, a band is taken as a parabola in each direction, which understates α and the polaron's mass where it flattens further out. Where it doesn't reach the phonons' energy, the parabola is fitted where it comes nearest to that, and is rough. In the coupling, a split-off band counts by its Boltzmann factor at 300 K, or is left out if it's over 0.04 eV away and flat in some direction. A polaron's mass is the conductivity mass times the factor that Feynman's whole solution gives for the ellipsoid that best fits its band."]}, "run_times": {"this_property": ["r²SCAN DFPT Γ-point phonons, permittivity and Born charges with their ground state (40 atoms, 36 k-points, further k-points of its own for the field's response): 3.4 min on 16 vCPUs (AMD EPYC).", "r²SCAN single point with band energies, 2 runs (40 atoms, 16 k-points): 46 s (bands at 105 k-points) and 70 s (bands at 196 k-points) on 16 vCPUs (AMD EPYC).", "Together these used 86 vCPU-minutes."]}}